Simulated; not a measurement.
{"material": "β-Al₁.₂₅Ga₀.₇₅O₃/β-Al₁.₂₅In₀.₂₅Ga₀.₅O₃ on β-Al₁.₂₅In₀.₂₅Ga₀.₅O₃(010)", "family": "junctions of β-Ga₂O₃'s alloys", "design": {"substrate": "beta-Al1.25In0.25Ga0.5O3", "face": "010", "first": "beta-Al1.25Ga0.75O3", "second": "beta-Al1.25In0.25Ga0.5O3"}, "junction": "β-Al₁.₂₅Ga₀.₇₅O₃/β-Al₁.₂₅In₀.₂₅Ga₀.₅O₃ on β-Al₁.₂₅In₀.₂₅Ga₀.₅O₃(010)", "structure": "β-gallia", "substrate": "β-Al₁.₂₅In₀.₂₅Ga₀.₅O₃", "face": "(010)", "method": {"program": "dft", "version": "0.2.0 for most permittivities and relaxations of superlattices", "settings": "PAW at 520 eV. Each layer is relaxed in r²SCAN as a strained bulk crystal. Its band edges are those of a dielectric-dependent hybrid, which is PBE0 with its share of exact exchange set once to the inverse of the layer's electronic permittivity in r²SCAN. r²SCAN adds the shifts from a finer k-mesh and from spin–orbit coupling. The potentials at the atoms of an r²SCAN superlattice line up the two layers, whose middles are held while the interfaces relax, and the barriers are the mean of its two interfaces'."}, "check_against_measurements": {"summary": "The barrier for electrons was compared with 10 measured junctions of β-(Al,Ga)₂O₃ on β-Ga₂O₃ (Bhuiyan et al., 2020, 2021 and 2023; Wakabayashi et al., 2018), each a valence offset from photoemission plus measured gaps, with up to 52% Al, which was rounded to eighths. Its mean error was 0.07 eV in a value and 0.12 eV in a change between two junctions, but nine of the ten come from one laboratory and are uncertain by 0.15 to 0.2 eV, and four are on (100), which isn't offered here since its calculated value depends by up to 0.2 eV on where the alloy's cell is cut. The barrier for holes, on which the type of alignment rests, failed its check, and the face's effect, alloys with In or more Al, other substrates and the gaps are unchecked.", "properties": {"barrier for electrons": {"bar": "met", "least_change_taken_as_resolved": "0.2 eV"}}, "failed": {"barrier for holes": "an error in a change of 0.133 eV, against a bar of 0.06 and 0.125 for predicting no change"}}, "warnings": "An alloy is one small ordered cell, the interfaces are undoped, and the atoms don't vibrate. Whether a layer could be grown, or would relax its strain, separate or take another structure, is untested.", "definitions": "The barrier for electrons is the second layer's conduction edge less the first's, and that for holes is the first's valence edge less the second's. Of the four methods, the last is the result, and the only one that the check against measurements speaks of. The substrate only sets the lattice in the plane. Strain is positive under tension, against a lattice that in an alloy is interpolated linearly between calculated ones.", "barriers_from_the_first_layer_into_the_second_eV": {"r²SCAN": {"electrons": -0.534, "holes": 0.125}, "HSE06": {"electrons": -0.557, "holes": 0.108}, "dielectric-dependent hybrid": {"electrons": -0.587, "holes": 0.073}, "that hybrid with spin–orbit coupling": {"electrons": -0.587, "holes": 0.073}}, "calculated_alignment": "between straddling and staggered, as one barrier is under 0.1 eV", "layers": [{"material": "β-Al₁.₂₅Ga₀.₇₅O₃", "is_an_ordered_model_of_an_alloy": true, "strains_along_the_cell_vectors_in_the_plane_percent": [0.93, 1.52], "principal_strains_in_the_plane_percent": [0.8, 1.87], "strain_along_the_growth_percent": -1.23, "mean_bonds_A": {"Al–O": 1.938, "Al–O in tetrahedra": 1.79, "Ga–O in tetrahedra": 1.844}, "electronic_permittivity_r2scan": 3.26, "share_of_exact_exchange": 0.307, "orbitals_of_the_edges_r2scan": {"valence": {"O 2p": 0.98, "Al 3p": 0.006, "Ga 4p": 0.006}, "conduction": {"O 2s": 0.301, "O 2p": 0.068, "Al 3s": 0.232, "Al 3p": 0.005, "Ga 4s": 0.378, "Ga 4p": 0.015}}, "gap_eV": {"r²SCAN": 4.062, "HSE06": 5.2, "dielectric-dependent hybrid": 6.545, "that hybrid with spin–orbit coupling": 6.545}, "structure_before_relaxing_A": {"symbols": ["O", "O", "O", "O", "O", "O", "O", "O", "O", "O", "O", "O", "Al", "Al", "Al", "Al", "Al", "Ga", "Ga", "Ga"], "cell": [[5.743, 0.0, 0.0], [-2.832424, 11.822437, 0.0], [0.0, 0.0, 2.934642]], "positions": [[0.16438, 1.950702, 0.0], [2.7433, 2.045282, 0.0], [0.071068, 5.863929, 0.0], [2.839507, 5.958508, 0.0], [0.167276, 9.777156, 0.0], [2.746196, 9.871735, 0.0], [4.255719, 0.04729, 1.467321], [1.583488, 3.865937, 1.467321], [4.162408, 3.960516, 1.467321], [-1.251832, 7.861921, 1.467321], [1.327087, 7.9565, 1.467321], [-1.345144, 11.775147, 1.467321], [2.976674, 4.019629, 0.0], [-0.066098, 7.802809, 0.0], [1.350114, 1.89159, 1.467321], [1.560461, 9.930847, 1.467321], [4.310767, 1.064019, 0.0], [-1.400191, 10.758418, 0.0], [0.016021, 4.847199, 1.467321], [2.894555, 6.975238, 1.467321]]}, "structure_after_relaxing_A": {"symbols": ["O", "O", "O", "O", "O", "O", "O", "O", "O", "O", "O", "O", "Al", "Al", "Al", "Al", "Al", "Ga", "Ga", "Ga"], "cell": [[5.743, 0.0, 0.0], [-2.832424, 11.822437, 0.0], [0.0, 0.0, 2.921711]], "positions": [[0.165899, 1.876634, -0.0], [2.774092, 2.040917, -0.0], [0.076814, 5.935285, 0.0], [2.838242, 5.876118, -0.0], [0.180206, 9.767551, -0.0], [2.690805, 9.919706, 0.0], [4.260479, 0.061908, 1.460856], [1.586251, 3.806739, 1.460856], [4.127872, 3.967439, 1.460856], [-1.212196, 7.858044, 1.460856], [1.322593, 7.999204, 1.460856], [-1.331271, 11.835557, 1.460856], [2.950845, 3.991643, -0.0], [-0.023791, 7.809933, 0.0], [1.365652, 1.869691, 1.460856], [1.51923, 9.977383, 1.460856], [4.318066, 1.066129, 0.0], [-1.418751, 10.74938, -0.0], [0.006181, 4.833141, 1.460856], [2.908537, 6.981971, 1.460856]]}}, {"material": "β-Al₁.₂₅In₀.₂₅Ga₀.₅O₃", "is_an_ordered_model_of_an_alloy": true, "strains_along_the_cell_vectors_in_the_plane_percent": [0.0, 0.0], "principal_strains_in_the_plane_percent": [-0.0, 0.0], "strain_along_the_growth_percent": -0.13, "mean_bonds_A": {"In–O": 2.125, "Al–O": 1.948, "Al–O in tetrahedra": 1.781, "Ga–O in tetrahedra": 1.836}, "electronic_permittivity_r2scan": 3.3, "share_of_exact_exchange": 0.303, "orbitals_of_the_edges_r2scan": {"valence": {"O 2p": 0.978, "Al 3p": 0.013}, "conduction": {"O 2s": 0.278, "O 2p": 0.116, "In 5s": 0.177, "In 5p": 0.007, "Al 3s": 0.151, "Al 3p": 0.015, "Ga 4s": 0.252}}, "gap_eV": {"r²SCAN": 3.652, "HSE06": 4.751, "dielectric-dependent hybrid": 6.031, "that hybrid with spin–orbit coupling": 6.031}, "structure_before_relaxing_A": {"symbols": ["O", "O", "O", "O", "O", "O", "O", "O", "O", "O", "O", "O", "In", "Al", "Al", "Al", "Al", "Al", "Ga", "Ga"], "cell": [[5.743, 0.0, 0.0], [-2.832424, 11.822437, 0.0], [0.0, 0.0, 3.005]], "positions": [[0.16438, 1.950702, 0.0], [2.7433, 2.045282, 0.0], [0.071068, 5.863929, 0.0], [2.839507, 5.958508, 0.0], [0.167276, 9.777156, 0.0], [2.746196, 9.871735, 0.0], [4.255719, 0.04729, 1.5025], [1.583488, 3.865937, 1.5025], [4.162408, 3.960516, 1.5025], [-1.251832, 7.861921, 1.5025], [1.327087, 7.9565, 1.5025], [-1.345144, 11.775147, 1.5025], [2.976674, 4.019629, 0.0], [-0.066098, 7.802809, 0.0], [1.350114, 1.89159, 1.5025], [1.560461, 9.930847, 1.5025], [4.310767, 1.064019, 0.0], [-1.400191, 10.758418, 0.0], [0.016021, 4.847199, 1.5025], [2.894555, 6.975238, 1.5025]]}, "structure_after_relaxing_A": {"symbols": ["O", "O", "O", "O", "O", "O", "O", "O", "O", "O", "O", "O", "In", "Al", "Al", "Al", "Al", "Al", "Ga", "Ga"], "cell": [[5.743, 0.0, 0.0], [-2.832424, 11.822437, 0.0], [0.0, 0.0, 3.001196]], "positions": [[0.130409, 1.702246, 0.0], [2.687288, 1.820152, 0.0], [0.13884, 6.031019, 0.0], [2.88595, 6.128973, 0.0], [0.145199, 9.82562, 0.0], [2.712962, 9.940873, 0.0], [4.229089, 0.012692, 1.500598], [1.436235, 3.706821, 1.500598], [4.357762, 3.91018, 1.500598], [-1.152271, 7.953292, 1.500598], [1.322707, 8.097132, 1.500598], [-1.391323, 11.657063, 1.500598], [2.949763, 3.999248, 0.0], [-0.001944, 7.915882, 0.0], [1.277611, 1.702987, 1.500598], [1.529037, 9.999212, 1.500598], [4.270187, 0.948864, 0.0], [-1.432675, 10.725604, 0.0], [0.06874, 4.96871, 1.500598], [2.94219, 7.177803, 1.500598]]}}], "superlattice": {"thicknesses_A": {"β-Al₁.₂₅Ga₀.₇₅O₃": 10.2, "β-Al₁.₂₅In₀.₂₅Ga₀.₅O₃": 10.5}, "atoms_held": [2, 5, 9, 12, 16, 19, 22, 25, 29, 32, 36, 39, 44, 47, 50, 53, 58, 61, 64, 67, 71, 74, 78, 81, 85, 88, 93, 96, 100, 103, 107, 110, 113, 116, 121, 124, 127, 130, 135, 138], "structure_before_relaxing_A": {"symbols": ["O", "O", "O", "O", "O", "O", "O", "O", "O", "O", "O", "O", "O", "O", "O", "O", "O", "O", "O", "O", "O", "O", "O", "O", "O", "O", "O", "O", "O", "O", "O", "O", "O", "O", "O", "O", "O", "O", "O", "O", "O", "O", "Al", "Al", "Al", "Al", "Al", "Al", "Al", "Al", "Al", "Al", "Al", "Al", "Al", "Al", "Al", "Al", "Al", "Al", "Ga", "Ga", "Ga", "Ga", "Ga", "Ga", "Ga", "Ga", "Ga", "Ga", "O", "O", "O", "O", "O", "O", "O", "O", "O", "O", "O", "O", "O", "O", "O", "O", "O", "O", "O", "O", "O", "O", "O", "O", "O", "O", "O", "O", "O", "O", "O", "O", "O", "O", "O", "O", "O", "O", "O", "O", "O", "O", "In", "In", "In", "Al", "Al", "Al", "Al", "Al", "Al", "Al", "Al", "Al", "Al", "Al", "Al", "Al", "Al", "Al", "Al", "Al", "Al", "Ga", "Ga", "Ga", "Ga", "Ga", "Ga", "Ga"], "cell": [[5.743, 0.0, 0.0], [-2.832424, 11.822437, 0.0], [0.0, 0.0, 20.730174]], "positions": [[0.165899, 1.876634, -0.0], [0.165899, 1.876634, 2.921711], [0.165899, 1.876634, 5.843422], [0.165899, 1.876634, 8.765133], [2.774092, 2.040917, 2.921711], [2.774092, 2.040917, 5.843422], [2.774092, 2.040917, 8.765133], [0.076814, 5.935285, -0.0], [0.076814, 5.935285, 2.921711], [0.076814, 5.935285, 5.843422], [0.076814, 5.935285, 8.765133], [2.838242, 5.876118, 2.921711], [2.838242, 5.876118, 5.843422], [2.838242, 5.876118, 8.765133], [0.180206, 9.767551, -0.0], [0.180206, 9.767551, 2.921711], [0.180206, 9.767551, 5.843422], [0.180206, 9.767551, 8.765133], [2.690805, 9.919706, 2.921711], [2.690805, 9.919706, 5.843422], [2.690805, 9.919706, 8.765133], [4.260479, 0.061908, 1.460856], [4.260479, 0.061908, 4.382567], [4.260479, 0.061908, 7.304278], [1.586251, 3.806739, 1.460856], [1.586251, 3.806739, 4.382567], [1.586251, 3.806739, 7.304278], [1.586251, 3.806739, 10.225989], [4.127872, 3.967439, 1.460856], [4.127872, 3.967439, 4.382567], [4.127872, 3.967439, 7.304278], [-1.212196, 7.858044, 1.460856], [-1.212196, 7.858044, 4.382567], [-1.212196, 7.858044, 7.304278], [-1.212196, 7.858044, 10.225989], [1.322593, 7.999204, 1.460856], [1.322593, 7.999204, 4.382567], [1.322593, 7.999204, 7.304278], [1.501153, 0.01312, 1.460856], [1.501153, 0.01312, 4.382567], [1.501153, 0.01312, 7.304278], [1.501153, 0.01312, 10.225989], [2.950845, 3.991643, -0.0], [2.950845, 3.991643, 2.921711], [2.950845, 3.991643, 5.843422], [2.950845, 3.991643, 8.765133], [-0.023791, 7.809933, 2.921711], [-0.023791, 7.809933, 5.843422], [-0.023791, 7.809933, 8.765133], [1.365652, 1.869691, 1.460856], [1.365652, 1.869691, 4.382567], [1.365652, 1.869691, 7.304278], [1.51923, 9.977383, 1.460856], [1.51923, 9.977383, 4.382567], [1.51923, 9.977383, 7.304278], [1.51923, 9.977383, 10.225989], [4.318066, 1.066129, -0.0], [4.318066, 1.066129, 2.921711], [4.318066, 1.066129, 5.843422], [4.318066, 1.066129, 8.765133], [-1.418751, 10.74938, 2.921711], [-1.418751, 10.74938, 5.843422], [-1.418751, 10.74938, 8.765133], [0.006181, 4.833141, 1.460856], [0.006181, 4.833141, 4.382567], [0.006181, 4.833141, 7.304278], [2.908537, 6.981971, 1.460856], [2.908537, 6.981971, 4.382567], [2.908537, 6.981971, 7.304278], [2.908537, 6.981971, 10.225989], [0.130409, 1.702246, 11.726586], [0.130409, 1.702246, 14.727782], [0.130409, 1.702246, 17.728978], [2.687288, 1.820152, 11.726586], [2.687288, 1.820152, 14.727782], [2.687288, 1.820152, 17.728978], [2.687288, 1.820152, 0.0], [0.13884, 6.031019, 11.726586], [0.13884, 6.031019, 14.727782], [0.13884, 6.031019, 17.728978], [2.88595, 6.128973, 11.726586], [2.88595, 6.128973, 14.727782], [2.88595, 6.128973, 17.728978], [2.88595, 6.128973, 0.0], [0.145199, 9.82562, 11.726586], [0.145199, 9.82562, 14.727782], [0.145199, 9.82562, 17.728978], [2.712962, 9.940873, 11.726586], [2.712962, 9.940873, 14.727782], [2.712962, 9.940873, 17.728978], [2.712962, 9.940873, 0.0], [4.229089, 0.012692, 10.225988], [4.229089, 0.012692, 13.227184], [4.229089, 0.012692, 16.22838], [4.229089, 0.012692, 19.229576], [1.436235, 3.706821, 13.227184], [1.436235, 3.706821, 16.22838], [1.436235, 3.706821, 19.229576], [4.357762, 3.91018, 10.225988], [4.357762, 3.91018, 13.227184], [4.357762, 3.91018, 16.22838], [4.357762, 3.91018, 19.229576], [-1.152271, 7.953292, 13.227184], [-1.152271, 7.953292, 16.22838], [-1.152271, 7.953292, 19.229576], [1.322707, 8.097132, 10.225988], [1.322707, 8.097132, 13.227184], [1.322707, 8.097132, 16.22838], [1.322707, 8.097132, 19.229576], [-1.391323, 11.657063, 13.227184], [-1.391323, 11.657063, 16.22838], [-1.391323, 11.657063, 19.229576], [2.949763, 3.999248, 11.726586], [2.949763, 3.999248, 14.727782], [2.949763, 3.999248, 17.728978], [-0.001944, 7.915882, 11.726586], [-0.001944, 7.915882, 14.727782], [-0.001944, 7.915882, 17.728978], [-0.001944, 7.915882, 0.0], [1.277611, 1.702987, 10.225988], [1.277611, 1.702987, 13.227184], [1.277611, 1.702987, 16.22838], [1.277611, 1.702987, 19.229576], [1.529037, 9.999212, 13.227184], [1.529037, 9.999212, 16.22838], [1.529037, 9.999212, 19.229576], [4.270187, 0.948864, 11.726586], [4.270187, 0.948864, 14.727782], [4.270187, 0.948864, 17.728978], [-1.432675, 10.725604, 11.726586], [-1.432675, 10.725604, 14.727782], [-1.432675, 10.725604, 17.728978], [-1.432675, 10.725604, 0.0], [0.06874, 4.96871, 10.225988], [0.06874, 4.96871, 13.227184], [0.06874, 4.96871, 16.22838], [0.06874, 4.96871, 19.229576], [2.94219, 7.177803, 13.227184], [2.94219, 7.177803, 16.22838], [2.94219, 7.177803, 19.229576]]}, "structure_after_relaxing_A": {"symbols": ["O", "O", "O", "O", "O", "O", "O", "O", "O", "O", "O", "O", "O", "O", "O", "O", "O", "O", "O", "O", "O", "O", "O", "O", "O", "O", "O", "O", "O", "O", "O", "O", "O", "O", "O", "O", "O", "O", "O", "O", "O", "O", "Al", "Al", "Al", "Al", "Al", "Al", "Al", "Al", "Al", "Al", "Al", "Al", "Al", "Al", "Al", "Al", "Al", "Al", "Ga", "Ga", "Ga", "Ga", "Ga", "Ga", "Ga", "Ga", "Ga", "Ga", "O", "O", "O", "O", "O", "O", "O", "O", "O", "O", "O", "O", "O", "O", "O", "O", "O", "O", "O", "O", "O", "O", "O", "O", "O", "O", "O", "O", "O", "O", "O", "O", "O", "O", "O", "O", "O", "O", "O", "O", "O", "O", "In", "In", "In", "Al", "Al", "Al", "Al", "Al", "Al", "Al", "Al", "Al", "Al", "Al", "Al", "Al", "Al", "Al", "Al", "Al", "Al", "Ga", "Ga", "Ga", "Ga", "Ga", "Ga", "Ga"], "cell": [[5.743, 0.0, 0.0], [-2.832424, 11.822437, 0.0], [0.0, 0.0, 20.730174]], "positions": [[0.165996, 1.793375, -0.030932], [0.175408, 1.848092, 2.901799], [0.165899, 1.876634, 5.843422], [0.17078, 1.796229, 8.775581], [2.771331, 2.029866, 2.909603], [2.774092, 2.040917, 5.843422], [2.768472, 2.007545, 8.762872], [0.093234, 5.988284, -0.00239], [0.075216, 5.939529, 2.917095], [0.076814, 5.935285, 5.843422], [0.10002, 5.985666, 8.750864], [2.827614, 5.882033, 2.91148], [2.838242, 5.876118, 5.843422], [2.839618, 5.897979, 8.799537], [0.133506, 9.801562, -0.01356], [0.177244, 9.768027, 2.919671], [0.180206, 9.767551, 5.843422], [0.180541, 9.775443, 8.761583], [2.687804, 9.930792, 2.912604], [2.690805, 9.919706, 5.843422], [2.683304, 9.909655, 8.781814], [4.246928, 0.055798, 1.451861], [4.260479, 0.061908, 4.382567], [4.258528, 0.054323, 7.299062], [1.575065, 3.799119, 1.454486], [1.586251, 3.806739, 4.382567], [1.582448, 3.80403, 7.298069], [1.521027, 3.756639, 10.108486], [4.120435, 3.981272, 1.483053], [4.127872, 3.967439, 4.382567], [4.129398, 3.976871, 7.273419], [-1.221206, 7.864528, 1.450331], [-1.212196, 7.858044, 4.382567], [-1.217066, 7.864371, 7.304076], [-1.187256, 7.90417, 10.23812], [1.324664, 8.022882, 1.435281], [1.322593, 7.999204, 4.382567], [1.325187, 8.005965, 7.305205], [1.493228, -0.047041, 1.37448], [1.501153, 0.01312, 4.382567], [1.502231, -0.007884, 7.320677], [1.46576, -0.079061, 10.321045], [2.93676, 3.976474, 0.042636], [2.943823, 3.989201, 2.929911], [2.950845, 3.991643, 5.843422], [2.943483, 3.975756, 8.705862], [-0.030262, 7.820861, 2.916681], [-0.023791, 7.809933, 5.843422], [-0.020453, 7.848152, 8.760585], [1.364505, 1.825378, 1.431359], [1.365652, 1.869691, 4.382567], [1.364249, 1.843585, 7.314346], [1.525014, 9.987074, 1.434989], [1.51923, 9.977383, 4.382567], [1.519786, 9.9802, 7.306921], [1.519858, 9.986051, 10.262567], [4.302742, 1.034417, -0.026477], [4.31765, 1.055127, 2.91364], [4.318066, 1.066129, 5.843422], [4.306576, 1.037157, 8.773197], [-1.4182, 10.760365, 2.897279], [-1.418751, 10.74938, 5.843422], [-1.426372, 10.738634, 8.796811], [6.5e-05, 4.850699, 1.444031], [0.006181, 4.833141, 4.382567], [0.004987, 4.846838, 7.312013], [2.900555, 6.981164, 1.442338], [2.908537, 6.981971, 4.382567], [2.906639, 6.981222, 7.309585], [2.920456, 7.07616, 10.220869], [0.12783, 1.775621, 11.73556], [0.130409, 1.702246, 14.727782], [0.130814, 1.748158, 17.735688], [2.700605, 1.851471, 11.738163], [2.687288, 1.820152, 14.727782], [2.694848, 1.836653, 17.729008], [2.763501, 2.004945, -0.018183], [0.102597, 5.974903, 11.710699], [0.13884, 6.031019, 14.727782], [0.100734, 5.980419, 17.760377], [2.865964, 6.109143, 11.765519], [2.88595, 6.128973, 14.727782], [2.862687, 6.105881, 17.70076], [2.832454, 5.900074, -0.051375], [0.139497, 9.81246, 11.718998], [0.145199, 9.82562, 14.727782], [0.13785, 9.81289, 17.748013], [2.714567, 9.948808, 11.742151], [2.712962, 9.940873, 14.727782], [2.708307, 9.958827, 17.728122], [2.718467, 9.961067, -0.033431], [4.240615, 0.034109, 10.235328], [4.231962, 0.015736, 13.223956], [4.229089, 0.012692, 16.22838], [4.2311, 0.036298, 19.236585], [1.454935, 3.711441, 13.210875], [1.436235, 3.706821, 16.22838], [1.51592, 3.752199, 19.355576], [4.240635, 3.940948, 10.027698], [4.354648, 3.902155, 13.209831], [4.357762, 3.91018, 16.22838], [4.228282, 3.947004, 19.436114], [-1.150701, 7.948894, 13.226898], [-1.152271, 7.953292, 16.22838], [-1.191944, 7.903353, 19.231388], [1.319253, 8.047637, 10.25613], [1.316847, 8.092606, 13.229018], [1.322707, 8.097132, 16.22838], [1.320927, 8.060917, 19.228053], [-1.390082, 11.67362, 13.2408], [-1.391323, 11.657063, 16.22838], [-1.371648, 11.701465, 19.20671], [2.978724, 4.011044, 11.674093], [2.949763, 3.999248, 14.727782], [2.970972, 4.000074, 17.778503], [-0.012648, 7.876404, 11.720443], [-0.001944, 7.915882, 14.727782], [-0.015971, 7.885137, 17.74613], [-0.028923, 7.859355, -0.012425], [1.319865, 1.782186, 10.256915], [1.286125, 1.728659, 13.235885], [1.277611, 1.702987, 16.22838], [1.318929, 1.76192, 19.222919], [1.527106, 9.995479, 13.230773], [1.529037, 9.999212, 16.22838], [1.526191, 9.992717, 19.221926], [4.284302, 0.971134, 11.735533], [4.270187, 0.948864, 14.727782], [4.28079, 0.956393, 17.728571], [-1.429095, 10.729262, 11.757851], [-1.432675, 10.725604, 14.727782], [-1.43092, 10.730516, 17.728463], [-1.425818, 10.74147, -0.048628], [0.040978, 4.89429, 10.21029], [0.074831, 4.95308, 13.234778], [0.06874, 4.96871, 16.22838], [0.036242, 4.895266, 19.265562], [2.940446, 7.181124, 13.235982], [2.94219, 7.177803, 16.22838], [2.915932, 7.069708, 19.250627]]}}, "run_times": ["r²SCAN relaxation of a strained layer in the DFT code, 2 runs (20 atoms): 23 to 31 s each on 16 vCPUs (AMD EPYC).", "r²SCAN bands and permittivity of a strained layer in the DFT code, 2 runs (20 atoms): 61 to 119 s each on 16 vCPUs (AMD EPYC, Intel Xeon).", "r²SCAN, HSE06, dielectric-dependent hybrid and spin–orbit levels of a strained layer in the DFT code, 2 runs (20 atoms): 102 to 269 s each on 16 vCPUs (Intel Xeon).", "r²SCAN relaxation of the superlattice (140 atoms): 148 s on 16 vCPUs (AMD EPYC)."]}